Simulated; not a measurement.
{"formula": "K3YI6", "space_group": "R-3", "property": "relaxed structure and formation energy", "method": {"name": "r²SCAN+rVV10", "program": "our DFT code"}, "notes": ["A learned potential took the relaxation's first steps, and DFT finished it. No distortion of lower symmetry was looked for, except any that an order of spins or orbitals brings, so the crystal may be unstable against one.", "The values with spin–orbit coupling rest on a further run, with no atom moved. All the others leave it out. In our tests on six compounds, our DFT code and VASP differed by 0.01 eV per atom on average in the coupling's effect on the formation energy.", "The hull is built from a list of measured and predicted phases of these elements, in the same method. Most of those were relaxed by a learned potential and then loosely by DFT, which in a few left the potential's cell as it was.", "In our tests the cohesive energies of 22 transition metals missed by 0.4 eV per atom on average, and a compound carries its elements' errors in proportion.", "A label such as K1 counts that element's sites, in the structure's order.", "The formation energy is relative to bcc K, hcp Y (ferromagnetic in r²SCAN+rVV10, unlike the real metal; the moments lower that metal by about 40 meV per Y atom) and solid I₂.", "The gap of a halide in r²SCAN+rVV10 is typically 25 to 35% too narrow, by our tests.", "With spin–orbit coupling a gap in r²SCAN+rVV10 is usually too narrow, so it needn't be nearer the real one than the gap without."], "caution": "Some of these results are doubtful; see the notes after them.", "structure": {"cell": {"a": 8.758, "c": 20.819}, "sites": [["K", "3a", 0, 0, 0], ["K", "6c", 0, 0, 0.2873], ["Y", "3b", 0, 0, 0.5], ["I", "18f", 0.0358, 0.2983, 0.5837]], "relaxed_in": "r²SCAN+rVV10", "before_relaxation": {"source": "a calculated one from the Alexandria database", "space_group": "R-3", "cell": {"a": 8.921, "c": 21.442}, "sites": [["K", "3a", 0, 0, 0], ["K", "6c", 0, 0, 0.2907], ["Y", "3b", 0, 0, 0.5], ["I", "18f", 0.0306, 0.2926, 0.5825]]}}, "values": {"formation_energy_eV_per_atom": -1.642, "energy_above_hull_meV_per_atom": 32, "cohesive_energy_eV_per_atom": 3.23, "band_gap_eV": 3.85, "gap_is_direct": true, "least_direct_gap_eV": 3.85, "density_g_per_cm3": 3.49, "volume_Å3_per_atom": 46.1, "magnetic_order": "none", "formation_energy_with_spin_orbit_eV_per_atom": -1.626, "band_gap_with_spin_orbit_eV": 3.59, "least_direct_gap_with_spin_orbit_eV": 3.59, "dimensions_of_bonding": 3, "is_polar": false, "nearest_neighbours_Å": {"Y–I": 3.02, "K–I": 3.43}, "neighbours": {"K1": "6 I at 3.43 Å [KI₆ octahedron, angles 83 to 97°]", "K2": "6 I (3 at 3.48 and 3 at 3.65 Å)", "Y": "6 I at 3.02 Å [YI₆ octahedron]", "I": "1 Y at 3.02 Å and 3 K (1 at 3.43, 1 at 3.48 and 1 at 3.65 Å)"}, "lowest_mixture_of_other_formulas": [{"formula": "K2YI5", "space_group": "Pnma", "share_of_atoms": 0.8, "formation_energy_eV_per_atom": -1.67, "structure_is_by_analogy": true}, {"formula": "KI", "space_group": "Fm-3m", "share_of_atoms": 0.2, "formation_energy_eV_per_atom": -1.693, "structure_is_from": "the Materials Project"}], "energy_above_that_mixture_meV_per_atom": 32}, "notes_on_the_results": {"notes": ["Another structure of this formula, one from Alexandria in space group P2_1/c, lies 27 meV per atom below the crystal. That structure has a formation energy of −1.669 eV per atom and 42.5 Å³ per atom, and is listed with 20 atoms in its primitive cell. On its own mesh of k-points, that structure's gap is 3.8 eV in r²SCAN+rVV10.", "No moments survive from a start with parallel spins.", "The band gap is direct, at Γ."], "on_the_method": {"known_error": "On compounds with a large volume per atom in our tests, it missed measured formation enthalpies by 0.06 eV per atom and volumes by 1.7% on average. Its competing phases and elements may have used any of our builds. Put on one zero, their energies agreed within 0.13 meV per atom in nine of ten, but about one magnetic run in fifty ended in another state."}}, "run_times": {"relaxation_and_ground_state": ["The learned potential PET-MAD, first guess at the structure, which DFT may not use (10 atoms): 7 s on 4 vCPUs (AMD EPYC).", "Our DFT code, r²SCAN+rVV10 single point, 2 runs (10 atoms): 9 s (16 k-points) and 23 s (3×3×3 k-mesh, spin-polarised) on 4 vCPUs (Intel Xeon).", "Our DFT code, r²SCAN+rVV10 relaxation, 2 runs (10 atoms): 7 s (3×3×3 k-mesh, 5 steps) and 9 s (98 k-points, 2 steps) on 16 vCPUs (Intel Xeon).", "Our DFT code, r²SCAN+rVV10 single point with band energies (10 atoms, 3×3×3 k-mesh, bands at 43 k-points): 10 s on 16 vCPUs (Intel Xeon).", "Our DFT code, r²SCAN+rVV10 single point with band energies (10 atoms, 3×3×3 k-mesh, bands at 3 k-points): 13 s on 4 vCPUs (Intel Xeon).", "Our DFT code, r²SCAN+rVV10+SOC single point with band energies, 2 runs (10 atoms, 16 k-points): 6 s (bands at 8 k-points) and 11 s (with a search for the band edges over many further k-points) on 16 vCPUs.", "Together these used 15 vCPU-minutes."]}}